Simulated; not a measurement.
{"formula": "Zr2Ir3Si4", "space_group": "Cmce", "property": "orbital make-up of the electronic states", "method": {"name": "r²SCAN, with Löwdin's projections of the states", "program": "our DFT code", "known_error": "In our tests on 61 crystals, our DFT code and VASP agreed within 0.05 eV on a centre and 1 point on a share nine times in ten, but another choice of orbitals often changes a share by 10 to 60% of itself, and typically moves a centre by 0.1 eV, or by 0.3 for an early metal's d and 0.7 for a metal's p."}, "notes": ["Our DFT code projects the states on free atoms' orbitals, made orthogonal by Löwdin's method, and our own script averages over energy, so counts and shares are approximate.", "A shell's centre is the mean energy of the middle 80% of its filled states, over all its element's atoms, and its marks are the means around their 10% and 90% points. Its count includes its share of the bonds, so a formally empty shell has one too.", "Energies are from the Fermi level, and states are counted down to −12 eV, or −17 for Zr 4d and Si 3p. A shell may have gaps between its marks, so its centre is a mean and needn't be a level. Weight in a distant band can pull a mark far out, and the centre too.", "Densities of states are of both spins, and are converged to about 5%, except beside narrow peaks and in dips. Those at the Fermi level are averaged over about 0.1 eV, so beside a steep edge they take in its tail.", "The rest of the states lies in shells that aren't named, such as most elements' outer s, or in no orbital, as between the atoms. Most metals' empty p shells aren't projected on, so their neighbours' counts and shares take in part of that weight.", "These states are calculated without spin–orbit coupling, which would split Ir 5d."], "values": {"filled_shells": {"Zr 4d": {"electrons_per_atom": 3.2, "centre_eV": -2.71, "lower_mark_eV": -7.2, "upper_mark_eV": -0.4}, "Ir 5d": {"electrons_per_atom": 8.1, "centre_eV": -3.83, "lower_mark_eV": -6.6, "upper_mark_eV": -1.4}, "Si 3p": {"electrons_per_atom": 2.8, "centre_eV": -4.56, "lower_mark_eV": -8.3, "upper_mark_eV": -1.2}}, "states_at_the_fermi_level_per_eV_per_atom": 0.28, "mean_states_per_eV_per_atom_in_ranges_from_the_fermi_level": {"−1.5 to 0 eV": 0.51, "−0.3 to 0 eV": 0.37, "0 to 0.3 eV": 0.24, "0 to 1.5 eV": 0.32}, "shares_at_the_fermi_level_percent": {"Zr 4d": 41, "Ir 5d": 28, "Si 3p": 20, "the rest": 11}, "states_at_the_fermi_level_per_eV_per_atom_of_its_element": {"Zr 4d": 0.52, "Ir 5d": 0.24, "Si 3p": 0.13}}, "structure": {"cell": {"a": 5.491, "b": 14.29, "c": 6.962}, "sites": [["Zr", "8f", 0, 0.0981, 0.3997], ["Ir", "4a", 0, 0, 0], ["Ir", "8e", 0.25, 0.2681, 0.25], ["Si", "8e", 0.25, 0.4366, 0.25], ["Si", "8f", 0, 0.1779, 0.0249]], "relaxed_in": "r²SCAN", "starting_structure": "a calculated one from the Alexandria database"}, "ground_state": {"method": "r²SCAN", "program": "our DFT code", "energy_above_hull_meV_per_atom": 14, "magnetic_order": "none"}, "notes_on_the_results": {"notes": ["Within 1.5 eV of the Fermi level the density of states, per eV and atom and averaged over about 0.1 eV, is highest (0.87) at the lower end of that range. Within 1.5 eV of the Fermi level it is lowest (0.23) at +0.15 eV."]}, "run_times": {"this_property": ["Our DFT code, r²SCAN single point with density of states (18 atoms, 245 k-points, 1,690-point k-mesh for the density of states): 53 s on 16 vCPUs (AMD EPYC)."]}}